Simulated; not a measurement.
{"formula": "CsCuZrBr6", "space_group": "C2", "property": "Bader charges", "method": {"name": "r²SCAN+rVV10, with Bader's analysis of the density", "program": "our DFT code", "known_error": "In our tests on over 100 crystals, our DFT code's and VASP's mean charges of an element differed by 0.01 e in the median, and by about 0.3 e at most, in perchlorates, where our DFT code's match a calculation with all the electrons."}, "notes": ["Sites are numbered by element in the order of the structure's list, and are given only where an element's atoms differ by 0.05 e or more.", "A Bader charge is not an oxidation state: in a salt it's usually smaller, and in an alloy it also counts how the atoms share the space.", "Our own script averages the atoms' charges, and gives any maximum of the density on a bond between two like atoms of a non-metal or metalloid to those atoms.", "The remaining notes are on the crystal's structure and ground state.", "r²SCAN binds monovalent Cu in halides too weakly against divalent Cu and the metal, by 0.3 to 0.5 eV for each Cu atom in our tests against measurement. So it makes the real CuCl, CuBr and CuI unstable, and halides with less Cu too stable.", "r²SCAN+rVV10 puts Cu's and Ag's filled d levels too high, so such a compound's gap is typically 1 to 2 eV too narrow, and can close."], "structure": {"cell": {"a": 6.34, "b": 12.733, "c": 7.959, "beta": 94.09}, "sites": [["Cs", "2a", 0, 0, 0], ["Cu", "2b", 0, 0.4849, 0.5], ["Zr", "2b", 0, 0.7288, 0.5], ["Br", "4c", 0.2272, 0.589, 0.3443], ["Br", "4c", 0.2353, 0.8719, 0.3517], ["Br", "4c", 0.2388, 0.238, 0.2324]], "relaxed_in": "r²SCAN+rVV10", "starting_structure": "a calculated one from the Alexandria database"}, "values": {"mean_charges_e": {"Cs": 0.88, "Cu": 0.56, "Zr": 2.24, "Br": -0.61}, "charges_of_unlike_sites_e": {"Br1": -0.58, "Br2": -0.62, "Br3": -0.64}, "mean_basin_volumes_Å3": {"Cs": 40.0, "Cu": 14.8, "Zr": 12.9, "Br": 38.2}}, "ground_state": {"method": "r²SCAN+rVV10", "program": "our DFT code", "energy_above_hull_meV_per_atom": 71, "magnetic_order": "none"}, "notes_on_the_results": {"notes": ["The basins leave out 7% of the cell, where the density is under 0.001 electrons per bohr³."]}, "run_times": {"this_property": ["Our DFT code, r²SCAN+rVV10 single point with Bader charges (9 atoms, 120 k-points): 73 s on 4 vCPUs (Intel Xeon)."]}}